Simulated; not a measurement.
{"formula": "Cu6ZrWS8", "space_group": "F-43m", "property": "phonon spectrum", "method": {"name": "harmonic phonons by finite displacements in r²SCAN", "program": "The DFT code for the forces and phonopy 4.13 for the interpolation, with our own scripts for the force constants and sums", "known_error": "In our tests of r²SCAN on insulators without moments, the highest optical frequency at Γ, without any longitudinal shift, was typically 1.3% from the measured one (91 crystals) and the entropy at 298 K 1.2% (62), with nine in ten within about 6 and 4%, but one soft polar mode was 30% too low."}, "notes": ["The force constants are from frozen waves at 3 distinct wavevectors, on a superlattice that is at least 15 Å across.", "The LO–TO splitting is from Born charges and ε∞ found by perturbation theory with r²SCAN.", "The sums over the modes are given whether or not the crystal survives to each temperature, and leave out anharmonicity and thermal expansion.", "An instability between the calculated wavevectors could be missed, as could a weak one to a uniform strain.", "The Debye temperature is that of a Debye spectrum with the same mean frequency, and can lie far from the usual one, which rests on the sound waves.", "The dispersion's lines are in the reciprocal axes of the conventional cell, and run from Γ up to the wave that doubles the primitive cell. A point with * is interpolated, which is least sure for the lowest branches, and can make a real mode imaginary. At ζ = 0 the longitudinal modes have their shift for that direction.", "The values leave out spin–orbit coupling.", "The remaining notes are on the crystal's structure and ground state.", "r²SCAN puts Cu's and Ag's filled d levels too high, so such a compound's gap is typically 0.6 to 1.1 eV too narrow, and can close."], "structure": {"cell": {"a": 10.996}, "sites": [["Cu", "24f", 0.2539, 0, 0], ["Zr", "4a", 0, 0, 0], ["W", "4b", 0.5, 0.5, 0.5], ["S", "16e", 0.1258, 0.1258, 0.1258], ["S", "16e", 0.6185, 0.6185, 0.6185]], "relaxed_in": "r²SCAN", "starting_structure": "a calculated one, made by putting other elements into a structure from the Materials Project or the Crystallography Open Database and relaxing it with the learned potential PET-OMat"}, "values": {"has_imaginary_modes": false, "highest_frequency_cm-1": 439, "optical_frequencies_at_gamma_cm-1": [44, 44, 44, 85, 85, 85, 94, 94, 94, 124, 124, 124, 147, 147, 147, 154, 154, 188, 191, 191, 191, 193, 193, 193, 225, 225, 227, 227, 227, 239, 239, 239, 272, 272, 272, 273, 273, 385, 415, 415, 415, 429, 429, 429, 439], "frequencies_at_zone_boundary_cm-1": {"X": [41, 45, 45, 65, 68, 68, 79, 79, 84, 86, 88, 88, 122, 122, 123, 142, 142, 146, 156, 166, 181, 191, 191, 194, 194, 197, 197, 227, 227, 227, 230, 231, 241, 241, 243, 267, 268, 269, 269, 269, 382, 413, 413, 418, 427, 427, 429, 439], "L": [53, 53, 57, 57, 61, 78, 78, 79, 79, 84, 90, 90, 117, 117, 126, 134, 134, 135, 176, 176, 183, 184, 184, 193, 197, 197, 198, 225, 225, 227, 227, 232, 239, 244, 244, 268, 269, 269, 270, 270, 383, 414, 414, 422, 427, 427, 431, 439]}, "dispersion_cm-1": {"(ζ, 0, 0)": {"ζ = 0": [0, 0, 0, 44, 44, 44, 85, 85, 85, 94, 94, 95, 124, 124, 124, 147, 147, 147, 154, 154, 188, 191, 191, 191, 193, 193, 193, 225, 225, 227, 227, 229, 239, 239, 239, 272, 272, 273, 273, 273, 385, 415, 415, 421, 429, 429, 431, 439], "ζ = 1/2*": [30, 30, 43, 57, 57, 62, 81, 81, 86, 86, 93, 93, 121, 123, 123, 135, 145, 145, 155, 172, 180, 191, 191, 194, 194, 195, 195, 225, 226, 226, 227, 230, 241, 241, 242, 270, 270, 271, 271, 271, 384, 414, 414, 420, 429, 429, 431, 439], "ζ = 1": [41, 45, 45, 65, 68, 68, 79, 79, 84, 86, 88, 88, 122, 122, 123, 142, 142, 146, 156, 166, 181, 191, 191, 194, 194, 197, 197, 227, 227, 227, 230, 231, 241, 241, 243, 267, 268, 269, 269, 269, 382, 413, 413, 418, 427, 427, 429, 439]}, "(ζ, ζ, 0)": {"ζ = 0": [0, 0, 0, 44, 44, 44, 85, 85, 85, 94, 94, 95, 124, 124, 124, 147, 147, 147, 154, 154, 188, 191, 191, 191, 193, 193, 193, 225, 225, 227, 227, 229, 239, 239, 239, 272, 272, 273, 273, 273, 385, 415, 415, 421, 429, 429, 431, 439], "ζ = 1/2*": [42, 52, 56, 56, 62, 72, 78, 81, 81, 84, 88, 93, 117, 121, 125, 134, 134, 145, 165, 175, 181, 184, 192, 194, 195, 195, 197, 226, 226, 227, 228, 230, 240, 242, 243, 268, 269, 269, 270, 270, 383, 414, 414, 420, 427, 428, 431, 439], "ζ = 1": [41, 45, 45, 65, 68, 68, 79, 79, 84, 86, 88, 88, 122, 122, 123, 142, 142, 146, 156, 166, 181, 191, 191, 194, 194, 197, 197, 227, 227, 227, 230, 231, 241, 241, 243, 267, 268, 269, 269, 269, 382, 413, 413, 418, 427, 427, 429, 439]}, "(ζ, ζ, ζ)": {"ζ = 0": [0, 0, 0, 44, 44, 44, 85, 85, 85, 94, 94, 95, 124, 124, 124, 147, 147, 147, 154, 154, 188, 191, 191, 191, 193, 193, 193, 225, 225, 227, 227, 229, 239, 239, 239, 272, 272, 273, 273, 273, 385, 415, 415, 421, 429, 429, 431, 439], "ζ = 1/4*": [34, 34, 49, 50, 50, 52, 83, 83, 83, 93, 93, 93, 121, 121, 125, 138, 138, 142, 166, 166, 184, 189, 189, 193, 195, 195, 196, 225, 225, 227, 227, 230, 239, 241, 241, 270, 271, 271, 271, 271, 384, 414, 414, 421, 428, 428, 431, 439], "ζ = 1/2": [53, 53, 57, 57, 61, 78, 78, 79, 79, 84, 90, 90, 117, 117, 126, 134, 134, 135, 176, 176, 183, 184, 184, 193, 197, 197, 198, 225, 225, 227, 227, 232, 239, 244, 244, 268, 269, 269, 270, 270, 383, 414, 414, 422, 427, 427, 431, 439]}}, "density_of_states": {"bin_width_cm-1": 25, "percent_of_modes": [0, 4, 9, 12, 6, 7, 4, 15, 0, 16, 10, 0, 0, 0, 0, 2, 6, 8]}, "mean_frequency_cm-1": 205, "mean_frequency_by_element_cm-1": {"Cu": 126, "Zr": 228, "W": 169, "S": 266}, "debye_temperature_of_the_mean_frequency_K": 394, "widest_gap_cm-1": 109, "branch_groups": [{"branches": 12, "range_cm-1": [0, 95], "kinetic_energy_percent": {"Cu": 72, "S": 16}}, {"branches": 6, "range_cm-1": [117, 147], "kinetic_energy_percent": {"Cu": 55, "Zr": 18, "W": 16, "S": 11}}, {"branches": 9, "range_cm-1": [154, 198], "kinetic_energy_percent": {"Cu": 48, "S": 41}}, {"branches": 5, "range_cm-1": [225, 232], "kinetic_energy_percent": {"S": 85, "Cu": 13}}, {"branches": 3, "range_cm-1": [239, 244], "kinetic_energy_percent": {"S": 84, "Cu": 15}}, {"branches": 5, "range_cm-1": [267, 273], "kinetic_energy_percent": {"S": 90}}, {"branches": 1, "range_cm-1": [382, 385], "kinetic_energy_percent": {"S": 99}}, {"branches": 6, "range_cm-1": [413, 431], "kinetic_energy_percent": {"S": 74, "Zr": 16}}, {"branches": 1, "range_cm-1": [439, 439], "kinetic_energy_percent": {"S": 99}}], "zero_point_energy_meV_per_atom": 38.2, "vibrational_free_energy_meV_per_atom": {"50 K": 38, "100 K": 34, "200 K": 16, "298 K": -11, "600 K": -137, "1000 K": -362}, "vibrational_entropy_J_per_K_mol_atoms": {"50 K": 3.7, "100 K": 10.6, "200 K": 22.5, "298 K": 31.1, "600 K": 47.6, "1000 K": 60.2}, "isochoric_heat_capacity_J_per_K_mol_atoms": {"50 K": 6.5, "100 K": 13.7, "200 K": 20.3, "298 K": 22.6, "600 K": 24.3, "1000 K": 24.7}, "isochoric_specific_heat_at_298_K_J_per_g_K": 0.395, "mean_on_site_force_constant_N_per_m": {"Cu": 75, "Zr": 378, "W": 482, "S": 156}, "rms_displacement_along_one_axis_at_298_K_Å": {"Cu": 0.126, "Zr": 0.079, "W": 0.077, "S": 0.1}, "rms_displacement_along_one_axis_at_0_K_Å": {"Cu": 0.052, "Zr": 0.035, "W": 0.03, "S": 0.051}}, "ground_state": {"method": "r²SCAN", "program": "dft", "energy_above_hull_meV_per_atom": 32, "magnetic_order": "none"}, "notes_on_the_results": {"notes": ["The optical frequencies at Γ are without the shift of the longitudinal modes, which takes none above the highest.", "The zone's boundary is listed only where a wave doubles the cell. The softest mode there has 77% of its kinetic energy on Cu and 23% on S, and moves the atoms mostly across the wavevector. Cu moves furthest."]}, "run_times": {"this_property": ["r²SCAN single point (16 atoms, 4×4×4 k-mesh): 16 s on 4 vCPUs (AMD EPYC).", "r²SCAN single point, 27 runs: from 11 s (16 atoms, 4×4×4 k-mesh) to 35 s (32 atoms, 32 k-points) on 16 vCPUs (AMD EPYC), summing to 11 min.", "r²SCAN DFPT permittivity and Born charges with their ground state (16 atoms, 4×4×4 k-mesh, further k-points of its own for the field's response): 13 s on 16 vCPUs (AMD EPYC).", "phonopy, phonon spectrum and thermal properties from given force constants (16 atoms): 3 s on 4 vCPUs (AMD EPYC).", "phonopy, phonon density of states from given force constants (16 atoms): 2 s on 4 vCPUs (AMD EPYC).", "phonopy, phonon dispersion from given force constants (16 atoms): 1 s on 4 vCPUs (Intel Xeon).", "Together these used 3.0 vCPU-hours."]}}